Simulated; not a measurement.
{"formula": "YBi2RuO8", "space_group": "Cmmm", "property": "altermagnetism and spin splitting", "method": {"name": "r²SCAN", "program": "dft", "known_error": "Its classing of a given order agreed with a second analysis for all 137 antiferromagnets in our tests, so it is as sure as the calculated order and structure."}, "notes": ["These values belong to the calculated collinear order, which may well not be the real one, and another order would have others.", "In the calculated order, spins are opposed in all of the Ru–Ru pairs at 4.95 Å and in none at 6.76 Å. The real crystal's pattern can be another.", "The values leave out spin–orbit coupling.", "The remaining notes are on the crystal's structure and ground state.", "Without a U, r²SCAN can turn an insulating oxide or halide with moments into a metal.", "The magnetic orders were compared without spin–orbit coupling, which is strong on Ru, and can change which is lowest.", "r²SCAN can give a metal moments that are too large, or that the real one lacks, and can choose the wrong order."], "structure": {"cell": {"a": 6.97, "b": 7.039, "c": 6.762}, "sites": [["Y", "2a", 0, 0, 0], ["Bi", "4l", 0, 0.5, 0.2575], ["Ru", "2d", 0, 0, 0.5], ["O", "4i", 0, 0.316, 0], ["O", "4j", 0, 0.2779, 0.5], ["O", "8o", 0.1843, 0, 0.2785]], "relaxed_in": "r²SCAN", "starting_structure": "a calculated one from the Alexandria database"}, "values": {"is_altermagnet": false, "largest_spin_moment_within_a_sphere_μB": 1.4}, "ground_state": {"method": "r²SCAN", "program": "dft", "energy_above_hull_meV_per_atom": 97, "magnetic_order": "antiferromagnetic"}, "notes_on_the_results": {"notes": ["It isn't an altermagnet, since a translation takes one spin's atoms to the other's, which makes the two spins' bands the same at every k-point. None of the orders that were searched is one.", "The remaining notes are on the crystal's structure and ground state.", "The crystal's relaxation began in space group P2/m with 12 atoms in the primitive cell, and ended within 0.03 Å of the higher symmetry of space group Cmmm."]}}